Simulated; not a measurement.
{"step": "CHC* → C2* + H*", "face": "CoSi₂(110)", "about": "Part of a network of reactions for the thermal atomic layer deposition of CoSi2 on itself. The slab was cut from the crystal at rev-vdW-DF2's lattice (a = 5.349 Å), and is 7.6 Å thick, with its lowest 60% of atoms held and Co and Si outermost. In rev-vdW-DF2 its surface energy is 16% above that of the lowest face that was tried, (111), at chemical potentials midway between those of the film's equilibria with its two neighbouring solids. In rev-vdW-DF2's tests of this slab with Cl, CO and an adatom, a finer k-mesh than the energies' moved an energy of adsorption by up to 0.03 eV (1.8%), a wider cell (where the site was the same) by 0.02 eV (1.3%), and more held layers by 0.03 eV (1.8%), where the percentages are of those energies' mean size.", "method": "Plane-wave PAW DFT in our DFT code. rev-vdW-DF2 made the structures and vibrations, from starts that learned potentials proposed, and r²SCAN+rVV10, optB88-vdW and RPBE are single points on those structures. optB88-vdW is close kin to rev-vdW-DF2, so their agreement shows little, and RPBE has no dispersion, so it binds large fragments too weakly. A star marks what is adsorbed. Each fragment is alone in its cell on a clean face, where a film that grows is crowded and rough. Energies are electronic, with no zero-point energy unless they say so. The slab is Co30Si60, with its lowest 54 atoms held, in a cell of 1.21 nm² by 22.5 Å, with a dipole correction. Its k-mesh is 2×2 shifted for structures and 3×3 shifted for energies, which are extrapolated from a Gaussian smearing of 0.2 eV. Each energy had a search for lower electronic states. rev-vdW-DF2's also tested for a magnet, and the other methods have spin only where it found one. Wavenumbers are with the slab held still, so by the reduced mass the stretch of a bond to one of its atoms is too low, by up to about half where that atom is much the lighter. Reactants and products are each at their lowest found, and apart, from runs that aren't among those timed here. Atoms count as bonded within 1.22 times the sum of their covalent radii plus 0.1 Å, and hollows of different stacking aren't told apart.", "search": "The learned potential PET-MAD began 18 scans and 40 guesses with the bonds half made, and refined the lowest, which it also tried at 24 other places. Another learned potential climbed from 32 copies of the lowest tops. DFT tried 3 of the lowest paths, and a lower one may exist. Moves between sites and conformers are taken to be faster than the step. One calculator jumped between all these structures, which is the likely cause of any warning on its trajectory's energy.", "known_errors": ["Against 15 barriers of small molecules on Ru, Rh, Ir and NiAl, derived from measurements (three are those of functionals that match molecular beams, one of them RPBE), the mean absolute error was 0.41 eV (46% of the mean size) in rev-vdW-DF2, 0.50 (55%) in r²SCAN+rVV10, 0.35 (39%) in optB88-vdW and 0.16 (18%) in RPBE. On average rev-vdW-DF2 put the 7 from the gas 0.56 eV (77%) too low, the 5 splittings on the surface 0.29 eV (31%) too low and the 3 recombinations 0.28 eV (22%) too high. In rev-vdW-DF2, 29 differences between them of over 0.2 eV (0.87 on average) were 58% off, and 86% had the right sign. So rev-vdW-DF2 missed our pass mark (0.2 eV and 25%, with differences under 50% off and 85% right in sign). RPBE met it. Trends between faces are barely tested. No measured case had a halogen, a precursor or a large ligand, or was on Mo or a silicide.", "A random 162 steps were searched again on PET-MAD alone, about three times as hard and from another seed. In rev-vdW-DF2 its top was over 0.1 eV lower (about 14% of a typical barrier) in 24, and that much higher in 11. Only 10 of the lower ones were converged saddles that lead to the products, and those were at most 0.5 eV lower.", "As a test of the program alone, VASP made r²SCAN+rVV10 single points on the same structures for 1099 steps of smaller fragments without spin. Its barriers differed from our DFT code's by a mean 0.004 eV (0.6% of their mean size), and by at most 0.03."], "outcome": "The top is a saddle that was converged on DFT's forces, with a negative curvature along its mode. DFT relaxations from its two sides gave the structures before and after it. Those could stop at 0.05 eV/Å, so either may be a shelf and no true minimum.", "top_above_the_reactants_eV": {"rev-vdW-DF2": 1.29, "r²SCAN+rVV10": 1.4, "optB88-vdW": 1.31, "RPBE": 1.3, "range": "0.11 eV, 8% of their mean size (0.11 eV without RPBE)"}, "reaction_energy_eV": {"rev-vdW-DF2": 0.43, "r²SCAN+rVV10": 0.31, "optB88-vdW": 0.41, "RPBE": 0.49, "range": "0.18 eV, 44% of their mean size (0.12 eV without RPBE)", "signs": "agree"}, "rates": {"about": "By transition-state theory, at kT/h over the highest in free energy of the top and the two sides, with no tunnelling, diffusion or count of equivalent paths. Where two fragments meet, a constant is per site, and is to be multiplied by both coverages. The adsorbate's atoms vibrate harmonically on a rigid slab, with imaginary modes and those under 50 cm⁻¹ raised to that, which understates the entropy of what is loosely bound.", "°C": [200, 300, 400], "forward": {"rev-vdW-DF2_zero_point_change_to_the_top_eV": -0.15, "rev-vdW-DF2_prefactor_over_the_top_at_300_°C_per_s": "1.2e+13", "log10_rate_constant_per_s": {"rev-vdW-DF2": [0.8, 3.0, 4.6], "r²SCAN+rVV10": [-0.4, 2.0, 3.7], "optB88-vdW": [0.6, 2.9, 4.4], "RPBE": [0.7, 2.9, 4.5], "range": [1.2, 1.0, 0.9], "range_without_RPBE": [1.2, 1.0, 0.9]}}, "backward": {"rev-vdW-DF2_zero_point_change_to_the_top_eV": -0.06, "rev-vdW-DF2_prefactor_over_the_top_at_300_°C_per_s": "1.2e+13", "log10_rate_constant_per_s": {"rev-vdW-DF2": [4.5, 6.0, 7.1], "r²SCAN+rVV10": [2.0, 4.0, 5.4], "optB88-vdW": [4.0, 5.7, 6.8], "RPBE": [5.0, 6.4, 7.5], "range": [3.0, 2.4, 2.1], "range_without_RPBE": [2.5, 2.0, 1.7]}}}, "in_rev-vdW-DF2": {"apart": {"CHC*": "C to 1 Co and 1 Si (×2)", "C2*": "C to 1 Co and 1 Si (×2)", "H*": "H to 1 Co and 1 Si"}, "along_the_path": {"before": {"eV_against_the_top_on_the_structures_mesh": -0.93, "parting_C2–H3_Å": 1.1, "bonded": "C to 1 Co and 2 Si; C to 1 Co and 1 Si"}, "top": {"eV_against_the_top_on_the_structures_mesh": 0.0, "parting_C2–H3_Å": 1.61, "bonded": "C to 2 Si; C to 1 Co and 1 Si; H to 1 Co"}, "after": {"eV_against_the_top_on_the_structures_mesh": -0.61, "parting_C2–H3_Å": 2.73, "bonded": "C to 2 Si; C to 1 Co and 1 Si; H to 1 Co and 1 Si"}}, "at_the_top": {"bonds_to_the_slab_Å": {"C1–Si(s)": [1.9, 2.03], "C2–Co(s)": [1.82], "C2–Si(s)": [2.03], "H3–Co(s)": [1.54]}, "own_bonds_Å": {"C1–C2": 1.3}, "bader_charge_e": -1.58, "bader_charges_e": {"C1": -0.98, "C2": -0.59, "H3": -0.01}, "work_function_eV": {"clean": 5.09, "with_it": 5.11}, "d_band_centre_of_the_bonded_atoms_when_clean_eV": -1.17, "largest_move_of_a_slab_atom_Å": 0.21, "wavenumbers_cm-1": "847i 218 314 397 446 465 579 1565 1767", "structure_Å": "C1 0.00 0.00 1.21; C2 0.69 1.10 1.10; H3 2.05 1.72 1.69; Si(s) -1.18 -0.99 0.10; Si(s) 1.48 -0.29 -0.15; Co(s) 1.94 2.05 0.19"}}, "run_times": ["a search for a fragment's poses with the learned potential PET-MAD (93 atoms): 199 s on 16 vCPUs (AMD EPYC).", "a search for a step's saddles with the learned potential PET-MAD (93 atoms): 1,904 s on 16 vCPUs (Intel Xeon).", "rev-vdW-DF2 search for a saddle and its ends in our DFT code, with the learned potential PET-MAD choosing the steps (93 atoms): 806 s on 16 vCPUs (AMD EPYC).", "rev-vdW-DF2 relaxation of a slab in our DFT code (90 atoms): 25 s on 16 vCPUs (AMD EPYC).", "rev-vdW-DF2 single point on a slab in our DFT code, with a search for lower electronic states, 3 runs (90 to 93 atoms): 28 to 328 s each on 16 vCPUs (AMD EPYC, Intel Xeon).", "r²SCAN+rVV10 single point on a slab in our DFT code, with a search for lower electronic states, 2 runs (90 to 93 atoms): 234 to 453 s each on 16 vCPUs (Intel Xeon).", "optB88-vdW single point on a slab in our DFT code, with a search for lower electronic states, 2 runs (90 to 93 atoms): 46 to 48 s each on 16 vCPUs (AMD EPYC, Intel Xeon).", "RPBE single point on a slab in our DFT code, with a search for lower electronic states, 2 runs (90 to 93 atoms): 50 to 159 s each on 16 vCPUs (Intel Xeon).", "searches for saddles and their ends with a learned potential, and not DFT (93 atoms): 23 s on one shared H100.", "rev-vdW-DF2 force constants of an adsorbate by finite differences in our DFT code (93 atoms): 393 s on 16 vCPUs (Intel Xeon)."]}